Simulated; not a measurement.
{"fragment": "SiHI2", "formula": "SiHI2", "covered_by": "Cl*, 12 in the cell, or 8.9 a nm²", "face": "Mo₃Si(110)", "about": "Part of a network of reactions for the thermal atomic layer deposition of Mo3Si on itself. The slab was cut from the crystal at rev-vdW-DF2's lattice (a = 4.891 Å), and is 6.7 Å thick, with its lowest 44% of atoms held and Si outermost. In rev-vdW-DF2 it had the lowest surface energy of 15 endings of 5 low-index faces that aren't polar, each in its smallest cell, at chemical potentials midway between those of the film's equilibria with its two neighbouring solids. In rev-vdW-DF2's tests of this slab with Cl, CO and an adatom, a finer k-mesh than the energies' moved an energy of adsorption by up to 0.008 eV (0.5%), a wider cell (where the site was the same) by 0.005 eV (0.3%), and more held layers by 0.05 eV (3.1%), where the percentages are of those energies' mean size.", "method": "Plane-wave PAW DFT in our DFT code. rev-vdW-DF2 made the structures and vibrations, from starts that learned potentials proposed, and r²SCAN+rVV10, optB88-vdW and RPBE are single points on those structures. optB88-vdW is close kin to rev-vdW-DF2, so their agreement shows little. RPBE has no dispersion, so it binds large fragments too weakly, to the slab and to each other. A star marks what is adsorbed. Energies are electronic, with no zero-point energy unless they say so. PET-MAD ran with D3 dispersion. The slab is Mo48Si24, with its lowest 32 atoms held, in a cell of 1.35 nm² by 25 Å, with a dipole correction. Its k-mesh is 2×2 shifted for structures and 3×3 shifted for energies, which are extrapolated from a Gaussian smearing of 0.2 eV. Each energy had a search for lower electronic states. rev-vdW-DF2's also tested for a magnet, and the other methods have spin only where it found one. In a bond or a structure the slab's atoms are marked (s) and the layer's (l), and z is from the slab's highest atom under the layer alone. Atoms count as bonded within 1.22 times the sum of their covalent radii plus 0.1 Å, and hollows of different stacking aren't told apart. Wavenumbers are with the slab held still, so by the reduced mass the stretch of a bond to one of its atoms is too low, by up to about half where that atom is much the lighter. The layer is held still too, so the stretch of a heavy atom's bond to one of its light atoms can be several times too low. The layer's copies are spectators, and whatever the equation names is added to them. Every structure has that same count, which stay whole on the slab but are arranged anew, and its energy is taken against the layer alone, as its own search arranged it, which needn't be the lowest way. What is added can squeeze the spectators into the rest of a small cell, which can cost more than on a wide face at this coverage. Only a metal atom that is added, bare or in a complex, may bond to spectators, and not if one of its ligands is their like. Any other bond to one counts as another species, and so as another step. Whether such a layer would form, or last at a process's temperature, isn't tested here.", "the_layer_alone_in_rev-vdW-DF2": {"copies_by_their_bonds": {"Cl to 1 Mo": 4, "Cl to 1 Si": 4, "Cl to 1 Mo and 1 Si": 4}}, "known_errors": ["Against 9 binding energies of H, O and small molecules on Ru, Rh and Ir, derived from measurements, the mean absolute error was 0.33 eV (29% of the mean size) in rev-vdW-DF2, 0.49 (43%) in r²SCAN+rVV10, 0.33 (29%) in optB88-vdW and 0.29 (25%) in RPBE. In rev-vdW-DF2, all of them were too strong. RPBE's error is mostly that of NH₃ and two alkanes, which it binds too weakly or not at all. In rev-vdW-DF2, 7 differences between them of over 0.2 eV (0.61 on average) were 25% off, and 100% had the right sign. So rev-vdW-DF2 missed our pass mark (0.2 eV and 25%, with differences under 50% off and 85% right in sign). Trends between faces are barely tested. No measured case had a halogen, a precursor or a large ligand, or was on Mo or a compound.", "That check is of clean faces. Among spectators only two values were checked, water's binding among O on Ru and CO's barrier to burning among O on Rh (with 0.44 of a layer, against the measured 0.5), and the mean absolute error was 0.18 eV (20% of the mean size) in rev-vdW-DF2, 0.33 (37%) in r²SCAN+rVV10, 0.18 (21%) in optB88-vdW and 0.27 (30%) in RPBE. These are too few for a pass.", "A lower arrangement may exist. A fragment that is no step's reactant has seldom had such a start.", "Of 161 random states and tops on covered faces, a search twice as long from another seed found one lower by over 0.1 eV for 29 (18%), by 1.12 eV at most, and only a higher one for 25. It found one for 1 of the 2 that had none.", "In 14 random cases with no spin in the narrower cells, VASP's r²SCAN+rVV10 gave the saddles' heights over their two ends within 0.008 eV of this program's on average (1.0% of their mean size), and 0.04 eV at worst."], "search": "The learned potential PET-MAD relaxed 64 starts, and then 32 changes to the lowest. Some were set aside, as it bonded to a spectator (16 starts); a spectator rose out of contact with the slab (15 starts); it broke up (2 starts). Another learned potential relaxed the lowest again. DFT relaxed 3 of the proposed structures.", "reaction": "2 HI(g) + SiH4(g) → SiHI2* + 2.5 H2(g)", "its_energy_eV": {"covered": {"rev-vdW-DF2": -0.69, "r²SCAN+rVV10": -0.69, "optB88-vdW": -0.87, "RPBE": 0.42, "range": "1.29 eV, 193% of their mean size (0.18 eV without RPBE)", "signs": "differ, but only by RPBE's"}, "clean": {"rev-vdW-DF2": -3.33, "r²SCAN+rVV10": -3.3, "optB88-vdW": -3.33, "RPBE": -2.11}}, "rise_from_the_clean_face_eV": {"rev-vdW-DF2": 2.64, "r²SCAN+rVV10": 2.61, "optB88-vdW": 2.46, "RPBE": 2.53, "range": "0.18 eV, 7% of their mean size (0.18 eV without RPBE)", "signs": "agree"}, "in_rev-vdW-DF2": {"bonded": "Si to 1 Si", "bonded_on_the_clean_face": "I to 1 Mo (×2); Si to 1 Mo", "bonds_to_the_slab_Å": {"Si2–Si(s)": [2.42]}, "own_bonds_Å": {"I1–Si2": 2.46, "Si2–H3": 1.49, "Si2–I4": 2.47}, "bader_charge_e": 0.11, "bader_charges_e": {"I1": -0.45, "Si2": 1.6, "H3": -0.59, "I4": -0.45}, "work_function_eV": {"the_layer_alone": 5.84, "with_it": 5.58}, "wavenumbers_cm-1": "21 28 33 56 64 98 247 346 375 650 690 2174", "to_the_nearest_spectators_Å": ["H3–Cl(l) 3.05", "Si2–Cl(l) 3.34", "Si2–Cl(l) 3.40"], "structure_Å": "I1 0.00 0.00 4.87; Si2 -1.82 -0.86 3.46; H3 -2.98 0.07 3.51; I4 -2.57 -3.01 4.43; Si(s) -1.16 -1.34 1.18; Cl(l) -5.65 -0.11 2.06; Cl(l) -3.18 -2.26 0.75; Cl(l) -1.47 2.23 2.10"}, "doubts": ["Some of these results are doubtful; see the notes after them."], "notes_on_the_results": {"doubts": ["SiHI2*, with the layer, moves an atom of the slab by about 1.75 Å, so it doesn't simply lie on the face as that was cut.", "In rev-vdW-DF2 1 of 5 starts of SiHI2* on the clean face didn't stay as they were. The lowest of those became SiI2* + H*, 0.47 eV above the given state, which may be short-lived."]}, "run_times": ["a search for a fragment's layers with the learned potential PET-MAD (92 atoms): 3,029 s on 16 vCPUs (AMD EPYC).", "anneals by molecular dynamics, and relaxations with a learned potential, and not DFT (84 atoms): 100 s on one shared H100.", "relaxations with a learned potential, and not DFT, 2 runs (84 to 88 atoms): 1 to 2 s each on one shared H100.", "rev-vdW-DF2 relaxation of a slab in our DFT code, 8 runs (84 to 88 atoms): 75 to 146 s each on 16 vCPUs (AMD EPYC).", "rev-vdW-DF2 single point on a slab in our DFT code, with a search for lower electronic states, 4 runs (84 to 88 atoms): 36 to 353 s each on 16 vCPUs (AMD EPYC, Intel Xeon).", "a search for a fragment's poses with the learned potential PET-MAD (76 atoms): 358 s on 16 vCPUs (AMD EPYC).", "a search for a fragment's poses among spectators with the learned potential PET-MAD (88 atoms): 296 s on 16 vCPUs (AMD EPYC).", "r²SCAN+rVV10 single point on a slab in our DFT code, with a search for lower electronic states, 2 runs (84 to 88 atoms): 141 to 185 s each on 16 vCPUs (AMD EPYC).", "optB88-vdW single point on a slab in our DFT code, with a search for lower electronic states, 2 runs (84 to 88 atoms): 63 to 96 s each on 16 vCPUs (AMD EPYC, Intel Xeon).", "RPBE single point on a slab in our DFT code, with a search for lower electronic states, 2 runs (84 to 88 atoms): 47 to 132 s each on 16 vCPUs (AMD EPYC, Intel Xeon).", "rev-vdW-DF2 force constants of an adsorbate by finite differences in our DFT code (88 atoms): 568 s on 16 vCPUs (Intel Xeon)."]}